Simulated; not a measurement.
{"formula": "Zr2RhZn", "space_group": "P4/mmm", "property": "plasma frequency and Fermi velocity", "method": {"name": "r²SCAN", "program": "The DFT code and BoltzTraP2 26.3.1", "known_error": "In our tests on 28 metals, its plasma frequencies missed the measured ones by 13% in the median and were mostly too high, most of all in the magnets Fe and FeSn, at 1.7 and 2.6 times the measured."}, "notes": ["BoltzTraP2 interpolated the bands from 660 irreducible k-points. The sums over the Fermi surface are at 300 K, without spin–orbit coupling. The plasma frequency is Drude's, unscreened. All electrons are taken to have one mean free path λ, which isn't calculated. Correlations that make electrons heavier are left out."], "structure": {"cell": {"a": 3.345, "c": 6.436}, "sites": [["Zr", "2g", 0, 0, 0.245], ["Rh", "1c", 0.5, 0.5, 0], ["Zn", "1d", 0.5, 0.5, 0.5]], "relaxed_in": "r²SCAN", "starting_structure": "a calculated one from the Alexandria database"}, "values": {"plasma_frequency_eV": 4.41, "rms_fermi_velocity_1e5_m_per_s": 4.61, "resistivity_times_mean_free_path_1e-16_ohm_m2": 12.1, "lowest_plasma_frequency_eV": 4.15, "highest_plasma_frequency_eV": 4.54, "resistivity_times_mean_free_path_along_best_axis_1e-16_ohm_m2": 12.0, "resistivity_times_mean_free_path_along_worst_axis_1e-16_ohm_m2": 12.4}, "ground_state": {"method": "r²SCAN", "program": "dft", "energy_above_hull_meV_per_atom": 49, "magnetic_order": "none"}, "notes_on_the_results": {"notes": ["The plasma frequency is 4.54 eV in the ab plane and 4.15 along c, with a root mean square of 4.41. On their own k-mesh, these sums have 0.63 states per eV and atom at the Fermi level.", "The resistivity times λ is 12.0 × 10⁻¹⁶ Ω m² in the ab plane and 12.4 along c, with a harmonic mean of 12.1."]}, "run_times": {"this_property": ["r²SCAN single point with band energies, 5 runs (4 atoms, 576 k-points): from 8 s (bands at 108 k-points) to 15 s (bands at 320 k-points) on 4 vCPUs (AMD EPYC), summing to 57 s.", "BoltzTraP2, band interpolation and Boltzmann transport, 3 runs (4 atoms, 4 bands): from 5 s (108 irreducible k-points) to 7 s (660 irreducible k-points) on 4 vCPUs (AMD EPYC), summing to 18 s.", "Together these used 5.0 vCPU-minutes."]}}